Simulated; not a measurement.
{"material": "AlN with Mg on 16.7% of the cation sites and Zr on 16.7% of the cation sites, as a (0001) film at -2% biaxial strain", "series": ["AlN with 8 Mg on cation sites and 8 X on cation sites, in a cell of 48 formula units, as a film at -2% strain: the element X changes", "AlN with n Mg on cation sites and n Zr on cation sites, in a cell of 48 formula units, as a film at -2% strain: the number n changes", "AlN with 8 Mg on cation sites and 8 Zr on cation sites, in a cell of 48 formula units, as a film: the strain changes", "AlN with 8 X on cation sites and 8 Zr on cation sites, in a cell of 48 formula units, as a film at -2% strain: the element X changes"], "method": "Plane-wave PAW DFT in our DFT code, with static nuclei, in a neutral periodic cell of 48 formula units, Al32Mg8Zr8N48. Structures were searched with the learned potential PET-MAD, which also proposed the steps, and relaxed on r²SCAN+rVV10's forces at the k-point (¼, ¼, ¼). Values in r²SCAN, PBEsol and LDA are each relaxed again in that functional, on its own lattice, and HSE06's are single points on the r²SCAN+rVV10 structures. Energies, gaps and charges are taken on four k-points that include Γ, after a search for lower electronic states, which also tries spin in the main method, and in the others if the gap is narrow. A gap is between the last filled and the first empty level there, a defect's included. The smooth cutoff is centred at 570 eV, or 510 eV in HSE06. The film is a bulk cell with no surfaces, whose plane is held at this strain from the same composition's stress-free wurtzite phase (positive is tensile). Its height is free. The cations are in one fixed quasi-random arrangement. Coordinations are Hoppe's effective ones, with their weighted bond lengths. The layered structure is the wurtzite's own cell, relaxed with each column's mean buckling held at zero, so it needn't be a minimum. Two cells' levels are lined up by the mean electrostatic potential at their N atoms. There is no vibrational, surface or interface energy.", "known_errors": ["The checks against measurements give mean differences, for r²SCAN+rVV10 unless another method is named. Our marks were set beforehand. A value's is in brackets, and changes between compositions or stresses have to be within 50% of their size, with 80% going the right way.", "The lattice constant a, against AlScN and GaScN films: 0.8% off on 13 values (mark 1%); the changes are 31% off; 9 of 9 go the right way. This met our marks.", "The ratio c/a, against AlScN, AlBN, GaScN and ZnMgO films: 0.9% off on 20 values (mark 1.5%); the changes are 33% off; 12 of 12 go the right way. This met our marks.", "The HSE06 gap, against AlScN, AlBN, AlYN and ZnMgO films: 12% off on 13 values (mark 10%); the changes are 39% off; 7 of 8 go the right way. This missed our marks.", "The dopant's share past which rock salt is lower than wurtzite, against where it first appears in films: 33% off on 4 values (mark 25%). This missed our marks. It's 49% against 35 to 40% in AlScN, 37% against 58% in ZnMgO, and 19% against 30% in AlCrN.", "Other dopants weren't checked, nor the effects of vacancies or strain.", "VASP's r²SCAN+rVV10 differs by 1% on 7 energies (of 339 meV per formula unit on average).", "In undoped crystals, on 33 energies (of 350 meV per formula unit on average), the differences from the RPA are 3% for r²SCAN+rVV10, 5% for r²SCAN, 9% for PBEsol, 6% for LDA and 4% for HSE06.", "A doped cell's stress-free phases are searched twice, the second time harder. So a lower form may remain.", "Another quasi-random arrangement of the dopants changed 36 energies between phases by 5% on average, and 27 meV per formula unit at most."], "energy_over_the_wurtzite_phase_meV_per_formula_unit": {"layered hexagonal (held flat)": {"r²SCAN+rVV10": 395.8, "r²SCAN": 400.4, "PBEsol": 356.8, "LDA": 361.5, "HSE06": 387.2, "methods_agree_on_the_sign": "yes"}}, "lowest_of_these": {"r²SCAN+rVV10": "wurtzite", "r²SCAN": "wurtzite", "PBEsol": "wurtzite", "LDA": "wurtzite", "HSE06": "wurtzite"}, "changes": {"from": "AlN with Mg on 16.7% of the cation sites and Zr on 16.7% of the cation sites, as a (0001) film at 0% biaxial strain", "the layered hexagonal (held flat) phase's energy over the wurtzite phase's, in meV per formula unit": {"r²SCAN+rVV10": 141.2, "r²SCAN": 138.1, "PBEsol": 138.5, "LDA": 143.8, "HSE06": 138.1, "methods_agree_on_the_sign": "yes"}, "the wurtzite phase's gap, in eV": {"r²SCAN+rVV10": 0.07, "r²SCAN": 0.07, "PBEsol": 0.06, "LDA": 0.09, "HSE06": 0.06, "methods_agree_on_the_sign": "yes"}, "the wurtzite phase's last filled and first empty levels, in eV": {"HSE06": [-0.06, 0.0]}}, "phases": {"wurtzite": {"search": "PET-MAD relaxed 17 starts, of which 17 kept this phase, and r²SCAN+rVV10 refined 1.", "r²SCAN+rVV10": {"a_A": 3.178, "c_A": 5.137, "c_over_a": 1.616, "mean_u": 0.3817, "least_and_most_buckling_of_a_column_A": [0.4, 0.71], "volume_per_cation_site_A3": 22.47, "by_element": {"Al": {"coordination": 3.9, "bond_A": 1.888, "bader_charge_e": 2.5}, "Mg": {"coordination": 3.9, "bond_A": 2.043, "bader_charge_e": 1.69}, "Zr": {"coordination": 3.9, "bond_A": 2.048, "bader_charge_e": 2.27}, "N": {"coordination": 3.8, "bond_A": 1.927, "bader_charge_e": -2.32}}, "mean_stress_in_the_plane_GPa": -6.9}, "r²SCAN": {"a_A": 3.182, "c_A": 5.147}, "PBEsol": {"a_A": 3.186, "c_A": 5.14}, "LDA": {"a_A": 3.162, "c_A": 5.093}, "gap_eV": {"r²SCAN+rVV10": 2.44, "r²SCAN": 2.45, "PBEsol": 2.06, "LDA": 2.05, "HSE06": 3.22}}, "layered hexagonal (held flat)": {"r²SCAN+rVV10": {"a_A": 3.178, "c_A": 4.665, "c_over_a": 1.468, "mean_u": 0.5, "least_and_most_buckling_of_a_column_A": [0.0, 0.0], "volume_per_cation_site_A3": 20.4, "by_element": {"Al": {"coordination": 3.3, "bond_A": 1.804, "bader_charge_e": 2.52}, "Mg": {"coordination": 3.5, "bond_A": 1.946, "bader_charge_e": 1.69}, "Zr": {"coordination": 4.0, "bond_A": 2.015, "bader_charge_e": 2.27}, "N": {"coordination": 3.3, "bond_A": 1.848, "bader_charge_e": -2.34}}, "mean_stress_in_the_plane_GPa": -37.5}, "r²SCAN": {"a_A": 3.182, "c_A": 4.694}, "PBEsol": {"a_A": 3.186, "c_A": 4.634}, "LDA": {"a_A": 3.162, "c_A": 4.578}, "gap_eV": {"r²SCAN+rVV10": 1.1, "r²SCAN": 1.16, "PBEsol": 0.73, "LDA": 0.66, "HSE06": 1.79}, "last_filled_and_first_empty_levels'_shifts_from_the_wurtzite_phase_eV": {"HSE06": [0.86, -0.58]}}}, "r²SCAN+rVV10_structure_of_the_wurtzite_phase": {"cell_A": [[9.535, 0.0, 0.0], [0.0, 11.01, 0.0], [0.0, 0.0, 10.273]], "fractional_positions": {"Al": "0.9934 0.0101 0.9970; 0.1671 0.2416 0.0000; 0.0027 0.1609 0.2480; 0.9939 0.0072 0.5013; 0.1599 0.2489 0.5029; 0.9990 0.1685 0.7486; 0.1662 0.4091 0.7476; 0.9966 0.6740 0.2614; 0.1617 0.9301 0.2512; 0.9957 0.4977 0.5163; 0.9880 0.6669 0.7478; 0.1647 0.9313 0.7514; 0.3292 0.1667 0.2562; 0.5043 0.4042 0.2526; 0.5078 0.2450 0.5027; 0.3365 0.4928 0.0042; 0.5046 0.7535 0.9899; 0.5042 0.9278 0.2564; 0.5125 0.7575 0.5091; 0.4992 0.9142 0.7467; 0.8313 0.2399 0.9915; 0.6684 0.1566 0.2559; 0.6704 0.9974 0.5013; 0.8334 0.2440 0.5073; 0.6687 0.1607 0.7413; 0.8265 0.4108 0.7461; 0.6589 0.5007 0.9901; 0.8354 0.9244 0.2547; 0.6732 0.5001 0.5133; 0.8319 0.7559 0.5077; 0.6689 0.6685 0.7514; 0.8358 0.9213 0.7505", "Mg": "0.1660 0.4060 0.2515; 0.3400 0.0003 0.0023; 0.3396 0.0075 0.4927; 0.3329 0.1608 0.7381; 0.5030 0.4132 0.7465; 0.3414 0.6661 0.7616; 0.6692 0.9926 0.9950; 0.8231 0.7604 0.9962", "Zr": "0.9966 0.4930 0.9895; 0.1532 0.7641 0.9833; 0.1698 0.7624 0.5154; 0.5029 0.2456 0.9946; 0.3325 0.6707 0.2287; 0.3356 0.4911 0.4970; 0.8347 0.4073 0.2562; 0.6693 0.6704 0.2490", "N": "0.9969 0.0020 0.1868; 0.1632 0.2360 0.1842; 0.9955 0.1689 0.4351; 0.1479 0.4152 0.4489; 0.9986 0.0058 0.6848; 0.1518 0.2530 0.6844; 0.9996 0.1738 0.9364; 0.1794 0.4085 0.9382; 0.9973 0.5143 0.1924; 0.1489 0.7626 0.1950; 0.9937 0.6624 0.4491; 0.1497 0.9254 0.4333; 0.9965 0.4984 0.7038; 0.1530 0.7570 0.7177; 0.9861 0.6626 0.9287; 0.1560 0.9372 0.9343; 0.3341 0.0006 0.2104; 0.5045 0.2420 0.2023; 0.3319 0.1903 0.4385; 0.5248 0.4114 0.4362; 0.3319 0.9814 0.6868; 0.5141 0.2425 0.6814; 0.3261 0.1715 0.9394; 0.4970 0.4247 0.9455; 0.3460 0.4883 0.1944; 0.5054 0.7684 0.1790; 0.3476 0.6754 0.4362; 0.5172 0.9103 0.4366; 0.3202 0.4964 0.6889; 0.5127 0.7500 0.6875; 0.3352 0.6614 0.9756; 0.4992 0.9048 0.9277; 0.6700 0.9989 0.1998; 0.8331 0.2357 0.1817; 0.6731 0.1638 0.4401; 0.8347 0.4144 0.4572; 0.6698 0.9967 0.6858; 0.8342 0.2479 0.6894; 0.6775 0.1647 0.9246; 0.8153 0.4058 0.9374; 0.6604 0.4911 0.1810; 0.8431 0.7595 0.2017; 0.6724 0.6641 0.4501; 0.8368 0.9170 0.4424; 0.6789 0.5073 0.6918; 0.8326 0.7538 0.6906; 0.6573 0.6602 0.9394; 0.8493 0.9245 0.9292"}}, "run_times": ["one phase's search with PET-MAD, and its r²SCAN+rVV10 relaxations in our DFT code (96 atoms): 170 s on 4 vCPUs (AMD EPYC).", "one phase's search with PET-MAD, and its r²SCAN+rVV10 relaxations in our DFT code (96 atoms): 181 s on 8 vCPUs (AMD EPYC).", "one phase's r²SCAN+rVV10 relaxations in our DFT code as a clamped film, with starts and steps from PET-MAD (96 atoms): 107 s on 8 vCPUs (AMD EPYC).", "one route's r²SCAN+rVV10 relaxations and elastic bands in our DFT code, with starts and steps from PET-MAD (96 atoms): 985 s on 8 vCPUs (AMD EPYC 9755).", "r²SCAN+rVV10 single points in our DFT code, with a search for lower electronic states and Bader charges (96 atoms): 588 s on 8 vCPUs (AMD EPYC 9755).", "the phases, bands and saddle relaxed again in r²SCAN, in our DFT code, with steps from PET-MAD (96 atoms): 433 s on 8 vCPUs (AMD EPYC 9755).", "r²SCAN single points in our DFT code, with a search for lower electronic states (96 atoms): 183 s on 8 vCPUs (AMD EPYC 9755).", "the phases, bands and saddle relaxed again in PBEsol, in our DFT code, with steps from PET-MAD (96 atoms): 449 s on 8 vCPUs (AMD EPYC 9755).", "PBEsol single points in our DFT code, with a search for lower electronic states (96 atoms): 56 s on 8 vCPUs (AMD EPYC 9755).", "the phases, bands and saddle relaxed again in LDA, in our DFT code, with steps from PET-MAD (96 atoms): 437 s on 8 vCPUs (AMD EPYC 9755).", "LDA single points in our DFT code, with a search for lower electronic states (96 atoms): 164 s on 8 vCPUs (AMD EPYC 9755).", "HSE06 single points in our DFT code, with a search for lower electronic states (96 atoms): 52 s on one H100."]}